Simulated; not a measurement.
{"formula": "GaAlTeO6", "space_group": "P4_2nm", "property": "second-order optical susceptibility", "method": {"name": "r²SCAN perturbation theory to third order, for the electrons at low frequency with the ions held", "program": "The DFT code, with our own scripts for the figures over directions", "known_error": "In our tests on 17 crystals with gaps over 1.5 eV in r²SCAN, a main entry was typically 15% from the one measured with infrared light and at worst 3 times it, in NaNO₂, and small entries were far rougher."}, "notes": ["The response has local fields but no excitons, and keeps r²SCAN's own gap, which is about 2.5 eV on its k-mesh, though a mesh can miss the band edges.", "d is half of χ⁽²⁾, in Voigt's notation with x, y and z along a, b and c. Symmetry, and Kleinman's at low frequency, gives the entries that aren't listed, and all change sign in the inverted crystal.", "A powder's d is Kurtz and Perry's root mean square over orientations, which ignores phase matching. The largest d is a size, without its sign.", "Miller's ratio is the powder's d over the cube of the mean linear susceptibility.", "The values leave out spin–orbit coupling.", "The remaining notes are on the crystal's structure and ground state.", "The gap in r²SCAN is typically 20 to 30% too narrow, by our tests."], "values": {"powder_d_pm_per_V": 0.35, "largest_d_with_pump_and_harmonic_polarised_alike_pm_per_V": 0.58, "light_polarised_for_that_d": "along c", "d_pm_per_V": {"d33": -0.58, "d31": 0.34}, "refractive_indices_for_light_polarised": {"across c": 1.92, "along c": 1.997}, "miller_ratio_pm_per_V": 0.016}, "structure": {"cell": {"a": 4.506, "c": 8.854}, "sites": [["Ga", "2a", 0, 0, 0], ["Al", "2a", 0, 0, 0.3303], ["Te", "2a", 0, 0, 0.6654], ["O", "4c", 0.1907, 0.1907, 0.4973], ["O", "4c", 0.1965, 0.1965, 0.1697], ["O", "4c", 0.1988, 0.1988, 0.8283]], "relaxed_in": "r²SCAN", "starting_structure": "a calculated one from the Alexandria database"}, "ground_state": {"method": "r²SCAN", "program": "dft", "energy_above_hull_meV_per_atom": 3, "magnetic_order": "none"}, "run_times": {"this_property": ["r²SCAN DFPT Raman tensors and χ⁽²⁾ with their ground state (18 atoms, 75 k-points, 196-point k-mesh for the density and further k-points of its own for the field's response): 83 s on 16 vCPUs (AMD EPYC)."]}}